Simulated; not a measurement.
{"title": "Selective deposition: the packing of a layer of SiMe₂(nBu)(NMe₂) [butyl(dimethylamino)dimethylsilane] on bare Cu(111)", "series": [{"series": "Selective deposition: a layer of SiMe₂(nBu)(NMe₂) [butyl(dimethylamino)dimethylsilane] on each surface", "what_changes": "the surface"}, {"series": "Selective deposition: a layer of each inhibitor on bare Cu(111)", "what_changes": "the inhibitor"}], "layer": "a layer of SiC₈H₂₀N from SiMe₂(nBu)(NMe₂), held by C–Cu and N–Cu bonds", "equation": "SiMe₂(nBu)(NMe₂) → SiC₈H₂₀N* + ½ H₂", "notation": "A star marks what is bound to the surface.", "method": {"slab": "The slab was cut from the bulk crystal, with 4 atomic layers. The lowest 2 are held at the bulk's places. Its pattern was then repeated in a wider cell. For this record DFT relaxed all but the 54 held atoms of the slab's 108 (Cu₁₀₈), in a periodic cell of 13.08 by 13.08 Å at 120° (1.48 nm²) that is 27.5 Å high.", "dft": "Plane-wave PAW DFT, with a cutoff of 510 eV (around which the plane waves fade out), a 2×2 mesh of k-points shifted from Γ by 0.5 and 0.5 of a step, Gaussian smearing of 0.2 eV and a dipole correction. Each gas is one molecule in a box, at the same cutoff. Structures were converged on r²SCAN+rVV10's own forces, nearly always to 0.04 eV/Å, and to 0.1 unless a doubt says otherwise, by our optimiser, in which a learned potential only chooses the next point. Each energy is then a single point with a search for lower electronic states, magnetic ones included. The values in optB88-vdW, rev-vdW-DF2 and RPBE are such single points on r²SCAN+rVV10's structures, and not those methods' own minima or saddles. RPBE has no dispersion term, so can put a state that dispersion binds, as it does a large adsorbed molecule, far too high.", "form": "Its form is the product of a first reaction on the clean face: scission of one of its C–H bonds. Our rule on r²SCAN+rVV10's rates picked it as the likeliest to last, of the forms that were calculated. The hydrogen that it leaves on the face is taken to go as H₂, with no barrier calculated. The fragment may well go on to lose more, which this layer leaves out.", "search": "Molecules were added one at a time, from 309 starts in all, which the potential PET-MAD (PET-MAD-S 1.6, learned from r²SCAN without spin), with D3(BJ) added, relaxed and ranked. The molecules could change their sites, and evenly spaced starts were tried too. The best were also annealed from 450 K with a second learned potential. At each listed coverage DFT took a few steps from the best few of each search, and relaxed the lowest. A lower packing may exist."}, "known_errors": ["This method's transition states missed our check against measurements: r²SCAN+rVV10 put 18 of 19, mostly of small molecules on silicon and metals, lower against the gas than experiments do, and was off by 0.38 eV on average (76% of their mean size, or 3.7 decades in a rate at 250 °C), and rev-vdW-DF2 by 0.30 eV (59%). A second check judged r²SCAN+rVV10's mean errors by pass marks that we fixed beforehand. Its measurements are mostly of small molecules, and its desorptions mostly of weakly bound ones, near 200 K. The 55 free-energy barriers to desorption from metals were 22% off, mostly too high, which passes, but is no better than guessing one value for all (rev-vdW-DF2 was 30% off, mostly too low, and misses). Without Au and Ag r²SCAN+rVV10's error is 32%, which would miss. The 31 on bare oxides and graphite were 18% off, which passes (rev-vdW-DF2 was 29% off, and misses). The 20 prefactors of desorption were 1.5 decades off, mostly too high, which only just passes, but is no better than guessing one value for all. The 16 free-energy barriers to a first reaction on metals were 26% off, mostly too low, which misses (rev-vdW-DF2 was 26% off, mostly too low, and misses). The 14 free-energy barriers to a layer's decomposition on metals were 51% off, mostly too high, which misses, and is no better than guessing one value for all (rev-vdW-DF2 was 50% off, and misses). The worst was four times too high, in a perfect layer that left its fragments no free site, and 3 more layers gave no value. The 10 chances that a precursor reacts at a collision were 4.2 decades off, too high in 8, which misses, and is no better than guessing one value for all (rev-vdW-DF2 was 4.0 decades off, too high in 8, and misses). About half of those references are our estimates from the dose that saturates a face, whereas the calculation is for its best site. The 12 chances that H₂ or CH₄ reacts at a collision with a metal were 1.6 decades off, too high in 12, which passes (rev-vdW-DF2 was 1.0 decades off, too high in 10, and passes). The 43 full layers' densities were 27% off, which misses. On metals the outcome was right for 42 of 43 molecules that react on heating, and 18 of 27 that leave whole, which misses. Another 5 of its slowest cases hadn't ended. No rate was checked for a precursor of Mo, Ru or Hf, on a native oxide, or for any precursor on a layer.", "Of 30 random early layers that were searched again, twice as hard and from another seed, 28 (nine on conductors) were compared in r²SCAN+rVV10, as the other two had since been given another form. The full layer's count changed in 10 (36%), by one molecule in seven and by two in three, so its density is rough. At the same coverage the mean energy of adding moved by 0.05 eV on average (4% of its mean size), either way. The first molecule's moved by over 0.1 eV in five, and by 0.69 eV (32%) at most.", "Every molecule takes one form, that of the first on the clean face, and counts only if it lies about as close to the face as that. Later reactions, such as further bonds to the face or cross-links, are left out, as are the barriers to adding each molecule. The cell holds a whole number of molecules, so the density comes in steps of 0.67 per nm². A real layer has disorder and gaps that so small a cell can't show.", "Energies are electronic ones, extrapolated to no smearing, with no zero-point, thermal or entropy terms and no spin–orbit coupling. They hold for this slab and coverage, and the slab's size wasn't varied for this case.", "These are calculated steps on ideal slabs, and no forecast of whether or where a film grows, even where the methods agree. A rule that we built on such steps called 22 of 50 published cases of selective deposition rightly (44%), where always saying “no selectivity” gets 25."], "coverages": {"about": "An energy of adding is the equation's, for each molecule that was added since the row before, and is negative where that is favourable. Heights are those of each molecule's top atom above the clean face's four highest heavy atoms. The hidden share and the widest opening (a circle's diameter) are of the molecules' van der Waals spheres, seen from straight above. The spacing is the mean distance to the nearest molecule's foot. Charges are Bader's, for each molecule's largest fragment. All but the energies are r²SCAN+rVV10's.", "in_order": [{"molecules": 0, "per_nm2": 0.0, "dipole_e_Å": 0.01, "work_function_eV": 4.95}, {"molecules": 1, "per_nm2": 0.7, "energy_of_adding_eV": {"r²SCAN+rVV10": -0.7, "rev-vdW-DF2": -0.22, "optB88-vdW": -0.32, "RPBE": 1.89}, "bonds_to_the_face": {"C–Cu": {"for_each_molecule": 3.0, "mean_Å": 2.24}, "N–Cu": {"for_each_molecule": 1.0, "mean_Å": 2.21}}, "heights_Å": [5.4], "spacing_Å": 13.1, "hidden_share": 0.39, "widest_opening_Å": 6.5, "charge_e": -0.37, "dipole_e_Å": 0.84, "work_function_eV": 3.93}, {"molecules": 2, "per_nm2": 1.3, "is": "the full layer", "bonds_to_the_face": {"C–Cu": {"for_each_molecule": 3.0, "mean_Å": 2.25}, "N–Cu": {"for_each_molecule": 1.0, "mean_Å": 2.27}}, "heights_Å": [5.4, 5.4], "spacing_Å": 5.4, "hidden_share": 0.78, "widest_opening_Å": 4.0, "charge_e": -0.42, "dipole_e_Å": 1.25, "work_function_eV": 3.42}, {"molecules": 3, "per_nm2": 2.0, "is": "one more than the full layer", "bonds_to_the_face": {"C–Cu": {"for_each_molecule": 2.7, "mean_Å": 2.23}, "N–Cu": {"for_each_molecule": 0.3, "mean_Å": 2.31}}, "heights_Å": [7.2, 7.8, 7.8], "spacing_Å": 5.7, "hidden_share": 0.95, "widest_opening_Å": 1.0, "charge_e": -0.41, "dipole_e_Å": 1.51, "work_function_eV": 3.11}]}, "full_layer": {"criterion": "By our own criterion the layer is full once further molecules would each gain over 0.5 eV less than the first, on average. That is the least limit that we use.", "molecules": 2, "per_nm2": 1.3, "count_by_each_method_among_the_listed_coverages": {"r²SCAN+rVV10": 2, "rev-vdW-DF2": 2, "optB88-vdW": 2, "RPBE": 3}}, "values": [{"quantity": "the energy of adding the first molecule", "eV": {"r²SCAN+rVV10": -0.7, "rev-vdW-DF2": -0.22, "optB88-vdW": -0.32, "RPBE": 1.89}, "agreement": "The slab's 3 methods with dispersion agree on the sign, and span 0.48 eV, or 69% of r²SCAN+rVV10's value. RPBE, without dispersion, has the opposite sign to r²SCAN+rVV10."}, {"quantity": "the mean energy of adding a molecule, up to the full layer", "eV": {"r²SCAN+rVV10": -0.71, "rev-vdW-DF2": -0.27, "optB88-vdW": -0.43, "RPBE": 2.02}, "agreement": "The slab's 3 methods with dispersion agree on the sign, and span 0.44 eV, or 62% of r²SCAN+rVV10's value. RPBE, without dispersion, has the opposite sign to r²SCAN+rVV10."}], "notes": ["On a 3×3 mesh of k-points, r²SCAN+rVV10 moves the first molecule's energy by -0.02 eV (3%).", "On a 3×3 mesh of k-points, r²SCAN+rVV10 moves the full layer's mean energy by -0.02 eV (3%)."], "structure": {"about": "The full layer as r²SCAN+rVV10 relaxed it, in Å, without the hydrogens on carbon. The vacuum lies along +z.", "cell_in_the_plane": [[13.08, 0.0], [-6.54, 11.33]], "molecules": ["Si -2.09 5.59 15.12; C -1.68 6.32 16.81; C -0.87 6.25 13.88; C 0.78 1.13 15.78; C -0.64 1.65 15.66; C -0.69 3.17 15.52; C -2.10 3.73 15.34; C -4.82 5.37 15.11; N -3.71 6.20 14.62; C -3.94 7.59 15.07", "Si 5.71 0.68 15.13; C 5.31 -0.05 16.81; C 4.49 0.01 13.89; C 2.85 5.14 15.78; C 4.27 4.61 15.66; C 4.31 3.10 15.52; C 5.73 2.54 15.34; C 8.44 0.89 15.12; N 7.33 0.06 14.62; C 7.56 -1.32 15.08"], "atoms_of_the_face_that_they_are_bonded_to": "Cu -1.44 5.05 12.23; Cu 2.87 -0.01 12.15; Cu 5.04 1.21 12.23; Cu -1.48 10.06 12.13; Cu 7.32 0.01 12.36; Cu -3.70 6.26 12.34; Cu -1.45 7.55 12.13; Cu 0.74 6.27 12.16"}, "run_times": ["search for a layer's packing with the learned potential PET-MAD and D3(BJ), 5 runs (138 to 258 atoms): 341 to 1,385 s each on 32 vCPUs (Intel Xeon).", "r²SCAN+rVV10 relaxation, with the learned potential PET-MAD choosing the steps, 3 runs (108 to 138 atoms): 111 to 266 s each on 16 vCPUs (AMD EPYC, Intel Xeon).", "r²SCAN+rVV10 single point, with a search for lower electronic states, 6 runs (108 to 198 atoms): 874 to 2,808 s each on 16 vCPUs (AMD EPYC, Intel Xeon).", "anneals by molecular dynamics, and relaxations with a learned potential, and not DFT, 3 runs (138 to 198 atoms): 168 to 179 s each on one shared H100.", "r²SCAN+rVV10 start of a relaxation, with the learned potential PET-MAD choosing the steps, 15 runs (138 to 198 atoms): 146 to 1,260 s each on 16 vCPUs (AMD EPYC, Intel Xeon).", "r²SCAN+rVV10 relaxation of a molecule in the DFT code, with the learned potential PET-MAD choosing the steps (31 atoms): 31 s on 16 vCPUs (AMD EPYC).", "r²SCAN+rVV10 single point of a molecule in the DFT code, with a search for lower electronic states (31 atoms): 28 s on 16 vCPUs (AMD EPYC).", "r²SCAN+rVV10 relaxation of a molecule in the DFT code, with the learned potential PET-MAD choosing the steps (2 atoms): 13 s on 8 vCPUs (AMD EPYC).", "r²SCAN+rVV10 single point of a molecule in the DFT code, with a search for lower electronic states (2 atoms): 14 s on 8 vCPUs (AMD EPYC).", "search for a layer's weakest molecule with the learned potential PET-MAD and D3(BJ) (168 atoms): 62 s on 16 vCPUs (Intel Xeon).", "rev-vdW-DF2 single point, with a search for lower electronic states, 5 runs (108 to 198 atoms): 425 to 1,163 s each on 16 vCPUs (AMD EPYC, Intel Xeon).", "optB88-vdW single point, with a search for lower electronic states, 5 runs (108 to 198 atoms): 437 to 1,511 s each on 16 vCPUs (AMD EPYC, Intel Xeon).", "RPBE single point, with a search for lower electronic states, 5 runs (108 to 198 atoms): 471 to 1,735 s each on 16 vCPUs (AMD EPYC, Intel Xeon).", "rev-vdW-DF2 single point of a molecule in the DFT code, with a search for lower electronic states (31 atoms): 19 s on 16 vCPUs (AMD EPYC).", "optB88-vdW single point of a molecule in the DFT code, with a search for lower electronic states (31 atoms): 33 s on 16 vCPUs (AMD EPYC).", "RPBE single point of a molecule in the DFT code, with a search for lower electronic states (31 atoms): 12 s on 16 vCPUs (AMD EPYC).", "rev-vdW-DF2 single point of a molecule in the DFT code, with a search for lower electronic states (2 atoms): 14 s on 8 vCPUs (AMD EPYC).", "optB88-vdW single point of a molecule in the DFT code, with a search for lower electronic states (2 atoms): 14 s on 8 vCPUs (AMD EPYC).", "RPBE single point of a molecule in the DFT code, with a search for lower electronic states (2 atoms): 7 s on 8 vCPUs (AMD EPYC).", "r²SCAN+rVV10 single point, with a search for lower electronic states, 3 runs (108 to 168 atoms): 857 to 2,111 s each on 32 vCPUs (Intel Xeon)."]}